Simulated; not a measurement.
{"material": "Pm-3m HfIr₃(100) on Pm-3m TbZn(100)", "family": "joints between two conductors", "design": {"substrate": "TbZn", "film": "HfIr3", "fit": 1}, "method": "One abrupt interface between two stoichiometric slabs in vacuum, at 0 K, with the film strained to the substrate. Each crystal was relaxed beforehand in r²SCAN+rVV10 in VASP. The learned potential PET-MAD ranked its faces and endings, and with D3 chose the arrangement, and but for a ferromagnet set the film's thinning and inner displacements and each slab's far face, which DFT holds as they are. r²SCAN+rVV10 in our DFT code (PAW, 480 eV, dipole correction) relaxed up to 6 Å on each side of the interface, and the same atoms of each slab alone, for up to three pairs of endings. The values are those of the pair with the highest work of separation less what its two cuts cost in the potential.", "check_against_measurements": {"summary": "The works were compared with published values for 30 pairs. The 6 pairs of solid elements, whose values rest on estimated surface energies, were 0.27 J/m² off (root mean square), but the 24 of a metal on a carbide, nitride or boride, mostly measured as liquid drops and then raised by 28% (the median by which the solid metals' calculated surface energies exceed their liquids' measured surface tensions), were 1.3 J/m² too high on average, and their differences hardly beat predicting none (1.15 against 1.26 J/m²). The work functions of 41 faces, nearly all of elements, were 0.31 eV off, and 0.11 eV too low on average. Works between other compounds, and the distance, are unchecked. About a fifth of the library was added after this comparison: most of its magnets, ordered alloys and semimetals, every crystal of over 24 atoms, and those with Pr, Nd or a noble gas.", "properties": {"work of separation": {"bar": "missed, with an error in a change of 1.18 J/m², against a bar of 0.45 and 1.44 for predicting no change", "least_change_taken_as_resolved": "1.45 J/m²"}, "contact potential": {"bar": "missed, with an error in a change of 0.41 eV, against a bar of 0.30 and 0.82 for predicting no change", "least_change_taken_as_resolved": "0.45 eV"}}}, "known_limit": "Where our DFT code holds a lanthanide's 4f shell in the core, it uses pslibrary's PAW files with an added f projector. That projector was set by agreement with VASP, so a repeat in VASP isn't wholly independent. Where a line on other endings gives only their values, their warnings weren't printed. Such an ending may have a field, charge in its bands, next to no gap or rearranged atoms, as about half of those in a test of junctions did.", "warnings": ["The 4f electrons of Tb are held in the core, as for a trivalent atom.", "Nothing tests whether the two crystals would react, or whether this interface could be grown. Other faces, endings or oxygen contents can give very different values."], "caution": "Some of these results are doubtful; see the notes after them.", "substrate": {"formula": "TbZn", "space_group": "Pm-3m", "lattice_lengths_A": [3.546, 3.546, 3.546], "face": "(100)", "cells_in_the_ending": 1, "outer_planes_before_relaxing": "Zn, Tb at 1.8 Å", "bare_work_function_eV": 4.33}, "film": {"formula": "HfIr3", "space_group": "Pm-3m", "lattice_lengths_A": [3.926, 3.926, 3.926], "face": "(100)", "cells_in_the_ending": 1, "outer_planes_before_relaxing": "Ir₂, HfIr at 2.0 Å", "bare_work_function_eV": 5.17}, "fit": "4 cells of HfIr₃(100) on 5 of TbZn(100), with [001] along [012], in 62.9 Å² and 88 atoms; the film is strained by +1.0% and +1.0% in the plane and −0.7% along its normal", "values": {"work_of_separation_J_per_m2": 4.8, "shortest_distance_across_A": 2.45, "contact_potential_eV": 0.84}, "standard_errors": {"work_of_separation_J_per_m2": 0.01, "contact_potential_eV": 0.6, "shortest_distance_across_A": 0.07}, "definitions": {"work_of_separation_J_per_m2": "The energy to part the interface into two relaxed slabs, with the film still strained.", "shortest_distance_across_A": "The shortest distance between an atom of the substrate and one of the film.", "contact_potential_eV": "The film's work function less the substrate's, on the bare faces that join.", "standard_errors": "Rough allowances for tied endings, a field in a slab or charge in r²SCAN's bands. They aren't statistical, and leave out the method's own error."}, "search": ["the learned potential PET-MAD, with D3's dispersion, relaxed 32 placings of 4 pairs of endings, and has a work of separation of 4.64 J/m² for this one", "TbZn ends, before relaxing and in one cell of its face, in Zn, Tb at 1.8 Å", "HfIr₃ ends, before relaxing and in one cell of its face, in Ir₂, HfIr at 2.0 Å", "the potential has no spin, and was given Y in place of Tb"], "other_endings": ["in the same DFT with TbZn ending in Tb, Zn at 1.8 Å, which ranks 0.01 J/m² behind: contact potential +2.03 eV and work of separation 4.78 J/m²", "in the same DFT with HfIr₃ ending in HfIr, Ir₂ at 2.0 Å, which ranks 1.02 J/m² behind: contact potential +0.53 eV and work of separation 3.76 J/m²", "another pair of endings ties with the first, in this ranking or in the potential's alone, so its values could have come first"], "bonding": "shortest distance across 2.45 Å (Ir–Zn, the film's atom first); contacts within 1.17 times their covalent radii and 0.7 Å of both atoms' shortest: Ir–Zn 31.8 per nm² at 2.45–2.77 Å, Ir–Tb 15.9 per nm² at 2.82–3.12 Å", "structure": {"cell_A": [[3.546, 7.092, 0.0], [-7.092, 3.546, 0.0], [0.0, 0.0, 38.4]], "symbols": "Tb Zn Tb Zn Tb Zn Tb Zn Tb Zn Tb Zn Tb Zn Tb Zn Tb Zn Tb Zn Tb Zn Tb Zn Tb Zn Tb Zn Tb Zn Tb Zn Tb Zn Tb Zn Tb Zn Tb Zn Hf Ir Ir Ir Hf Ir Ir Ir Hf Ir Ir Ir Hf Ir Ir Ir Hf Ir Ir Ir Hf Ir Ir Ir Hf Ir Ir Ir Hf Ir Ir Ir Hf Ir Ir Ir Hf Ir Ir Ir Hf Ir Ir Ir Hf Ir Ir Ir", "substrate_atoms": 40, "positions_from_the_learned_potential_A": [[-3.55, 3.54, 7.47], [-1.77, 5.32, 9.1], [-3.55, 3.55, 10.95], [-1.77, 5.32, 12.71], [-3.55, 3.55, 14.49], [-1.55, 5.31, 16.25], [-3.5, 3.57, 17.57], [-2.68, 5.47, 19.6], [-3.55, 7.09, 7.47], [-1.77, 8.87, 9.1], [-3.55, 7.09, 10.95], [-1.77, 8.87, 12.71], [-3.55, 7.09, 14.49], [-1.81, 8.88, 16.26], [-3.71, 7.0, 17.47], [-1.33, 9.26, 19.57], [3.54, 7.09, 7.47], [-5.32, 5.32, 9.1], [3.55, 7.09, 10.95], [-5.32, 5.32, 12.71], [0.0, 0.0, 14.49], [-5.91, 5.16, 16.67], [2.84, 7.29, 18.92], [-5.27, 4.8, 19.43], [-0.0, 3.54, 7.47], [1.77, 5.32, 9.1], [-0.0, 3.55, 10.95], [1.77, 5.32, 12.71], [-0.0, 3.55, 14.49], [1.53, 5.48, 16.4], [0.57, 3.83, 19.1], [-3.65, 8.23, 19.86], [-0.0, 7.09, 7.47], [-1.77, 1.77, 9.1], [-0.0, 7.09, 10.95], [-1.77, 1.77, 12.71], [-0.0, 7.09, 14.49], [-1.58, 1.69, 16.38], [-0.35, 6.93, 18.51], [-1.97, 2.76, 19.67], [-2.81, 5.57, 30.93], [-0.15, 6.45, 30.93], [-1.92, 7.34, 29.04], [-1.04, 4.68, 29.04], [-2.81, 5.57, 27.04], [-0.15, 6.46, 27.08], [-1.93, 7.34, 25.11], [-1.04, 4.67, 25.11], [-2.82, 5.57, 23.18], [-0.15, 6.44, 23.16], [-1.83, 7.28, 21.23], [-1.0, 4.68, 21.24], [-1.04, 9.11, 30.93], [-1.92, 2.9, 30.93], [-3.7, 3.79, 29.04], [0.74, 8.23, 29.04], [-1.04, 9.12, 27.04], [-1.92, 2.91, 27.08], [-3.69, 3.79, 25.12], [0.73, 8.23, 25.12], [-1.02, 9.11, 23.18], [-1.92, 2.91, 23.1], [-3.72, 3.78, 21.25], [0.69, 8.12, 21.15], [0.73, 3.79, 30.93], [-3.69, 8.22, 30.93], [1.62, 5.56, 29.04], [-4.58, 6.45, 29.04], [0.73, 3.8, 27.04], [-3.7, 8.23, 27.08], [1.63, 5.56, 25.11], [-4.58, 6.46, 25.12], [0.75, 3.79, 23.15], [-3.71, 8.25, 23.1], [1.55, 5.63, 21.15], [-4.61, 6.42, 21.25], [2.51, 7.34, 30.93], [-5.47, 4.68, 30.93], [-0.15, 2.02, 29.04], [-2.81, 10.0, 29.04], [2.5, 7.34, 27.04], [-5.47, 4.68, 27.08], [-0.15, 2.03, 25.11], [-2.81, 10.0, 25.11], [2.47, 7.36, 23.19], [-5.46, 4.69, 23.19], [-0.12, 1.99, 21.21], [-2.83, 10.09, 21.33]], "relaxed_positions_A": [[-3.55, 3.54, 7.47], [-1.77, 5.32, 9.1], [-3.55, 3.55, 10.95], [-1.77, 5.32, 12.71], [-3.55, 3.55, 14.49], [-1.53, 5.37, 16.26], [-3.52, 3.64, 17.54], [-2.73, 5.48, 19.65], [-3.55, 7.09, 7.47], [-1.77, 8.87, 9.1], [-3.55, 7.09, 10.95], [-1.77, 8.87, 12.71], [-3.55, 7.09, 14.49], [-1.74, 8.83, 16.25], [-3.72, 7.02, 17.47], [-1.31, 9.29, 19.61], [3.54, 7.09, 7.47], [-5.32, 5.32, 9.1], [3.55, 7.09, 10.95], [-5.32, 5.32, 12.71], [0.0, 0.0, 14.49], [-5.97, 5.18, 16.73], [2.75, 7.34, 19.0], [-5.29, 4.78, 19.5], [-0.0, 3.54, 7.47], [1.77, 5.32, 9.1], [-0.0, 3.55, 10.95], [1.77, 5.32, 12.71], [0.0, 3.55, 14.49], [1.44, 5.45, 16.43], [0.61, 3.82, 19.13], [-3.65, 8.25, 19.88], [-0.0, 7.09, 7.47], [-1.77, 1.77, 9.1], [-0.0, 7.09, 10.95], [-1.77, 1.77, 12.71], [0.0, 7.09, 14.49], [-1.62, 1.67, 16.39], [-0.39, 6.89, 18.62], [-2.0, 2.83, 19.71], [-2.82, 5.58, 30.94], [-0.15, 6.46, 30.94], [-1.93, 7.35, 29.05], [-1.04, 4.69, 29.05], [-2.82, 5.58, 27.05], [-0.16, 6.47, 27.09], [-1.94, 7.36, 25.14], [-1.04, 4.69, 25.13], [-2.83, 5.58, 23.22], [-0.16, 6.46, 23.17], [-1.85, 7.3, 21.26], [-1.01, 4.7, 21.26], [-1.05, 9.13, 30.94], [-1.93, 2.92, 30.94], [-3.7, 3.8, 29.05], [0.73, 8.24, 29.05], [-1.05, 9.13, 27.05], [-1.93, 2.92, 27.09], [-3.7, 3.81, 25.14], [0.73, 8.24, 25.14], [-1.04, 9.12, 23.22], [-1.93, 2.91, 23.12], [-3.73, 3.8, 21.31], [0.67, 8.14, 21.17], [0.73, 3.81, 30.94], [-3.7, 8.24, 30.94], [1.62, 5.58, 29.05], [-4.59, 6.47, 29.05], [0.73, 3.81, 27.05], [-3.7, 8.24, 27.09], [1.62, 5.58, 25.13], [-4.59, 6.48, 25.14], [0.74, 3.81, 23.19], [-3.71, 8.26, 23.12], [1.56, 5.65, 21.19], [-4.62, 6.45, 21.27], [2.5, 7.35, 30.94], [-5.47, 4.69, 30.94], [-0.16, 2.03, 29.05], [-2.81, 10.01, 29.05], [2.5, 7.35, 27.05], [-5.48, 4.69, 27.09], [-0.16, 2.04, 25.14], [-2.82, 10.01, 25.13], [2.47, 7.37, 23.21], [-5.47, 4.71, 23.2], [-0.13, 2.02, 21.22], [-2.84, 10.1, 21.33]], "largest_force_eV_per_A": 0.043}, "notes_on_the_results": {"warnings": ["The interface has rearranged, moving an atom of Zn in TbZn by 1.8 Å. The work includes that, and another search could end elsewhere."]}, "run_times": ["structure search with the learned potential PET-MAD and D3 (88 atoms): 156 s on 16 vCPUs (Intel Xeon).", "r²SCAN+rVV10 relaxation of a slab in our DFT code, 7 runs (40 to 88 atoms): 32 to 175 s each on 16 vCPUs (AMD EPYC).", "r²SCAN+rVV10 single point of a slab in our DFT code, 6 runs (40 to 88 atoms): 23 to 317 s each on 16 vCPUs (AMD EPYC, Intel Xeon).", "r²SCAN+rVV10 single point of a slab in our DFT code (40 atoms): 92 s on 16 vCPUs (AMD EPYC)."]}